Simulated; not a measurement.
{"formula": "Sr4Pt2Cu", "space_group": "R-3m", "property": "relaxed structure and formation energy", "method": {"name": "r²SCAN", "program": "our DFT code", "known_error": "On alloys and other crystals with few anions or none in our tests, it missed measured formation enthalpies by 0.05 eV per atom and volumes by 1.5% on average. Its competing phases and elements may have used any of our builds. Put on one zero, their energies agreed within 0.13 meV per atom in nine of ten, but about one magnetic run in fifty ended in another state."}, "notes": ["The values with spin–orbit coupling rest on a further run, with no atom moved. All the others leave it out. In our tests on six compounds, our DFT code and VASP differed by 0.01 eV per atom on average in the coupling's effect on the formation energy.", "The hull is built from a list of measured and predicted phases of these elements, in the same method. Most of those were relaxed by a learned potential and then loosely by DFT, which in a few left the potential's cell as it was.", "In our tests the cohesive energies of 22 transition metals missed by 0.4 eV per atom on average, and a compound carries its elements' errors in proportion.", "The states at the Fermi level are averaged over about 0.1 eV.", "A label such as Sr1 counts that element's sites, in the structure's order.", "The formation energy is relative to fcc Sr (ferromagnetic in r²SCAN, unlike the real metal; the moments lower that metal by about 8 meV per Sr atom), fcc Pt and fcc Cu.", "Our list of phases has no other structure of this formula, so none was compared."], "structure": {"cell": {"a": 5.199, "c": 25.532}, "sites": [["Sr", "6c", 0, 0, 0.1253], ["Sr", "6c", 0, 0, 0.3755], ["Pt", "6c", 0, 0, 0.2506], ["Cu", "3a", 0, 0, 0]], "relaxed_in": "r²SCAN", "before_relaxation": {"source": "a guess, made by putting other elements into a known structure and scaling its cell", "space_group": "R-3m", "cell": {"a": 5.277, "c": 24.932}, "sites": [["Sr", "6c", 0, 0, 0.1306], ["Sr", "6c", 0, 0, 0.3857], ["Pt", "6c", 0, 0, 0.2549], ["Cu", "3a", 0, 0, 0]]}}, "values": {"formation_energy_eV_per_atom": -0.521, "energy_above_hull_meV_per_atom": 92, "cohesive_energy_eV_per_atom": 3.73, "band_gap_eV": 0.0, "states_at_fermi_level_per_eV_per_atom": 0.61, "unenhanced_sommerfeld_coefficient_mJ_per_K2_per_mol_of_atoms": 1.43, "density_g_per_cm3": 6.7, "volume_Å3_per_atom": 28.46, "magnetic_order": "none", "formation_energy_with_spin_orbit_eV_per_atom": -0.487, "band_gap_with_spin_orbit_eV": 0.0, "states_at_fermi_level_with_spin_orbit_per_eV_per_atom": 0.57, "dimensions_of_bonding": 3, "is_polar": false, "nearest_neighbours_Å": {"Sr–Pt": 3.17, "Sr–Cu": 3.19}, "neighbours": {"Sr1": "4 Pt (3 at 3.19 and 1 at 3.20 Å), 1 Cu at 3.20 Å and 6 Sr (3 at 3.67 and 3 at 3.68 Å)", "Sr2": "4 Pt (3 at 3.17 and 1 at 3.19 Å), 3 Cu at 3.19 Å and 6 Sr (3 at 3.68 and 3 at 3.70 Å)", "Pt": "8 Sr (3 at 3.17, 4 at 3.19 and 1 at 3.20 Å)", "Cu": "8 Sr (6 at 3.19 and 2 at 3.20 Å)"}, "shortest_distances_of_other_pairs_Å": {"Pt–Cu": 3.67}, "lowest_mixture_of_other_formulas": [{"formula": "Sr2Pt", "space_group": "Fm-3m", "share_of_atoms": 0.791, "formation_energy_eV_per_atom": -0.714, "structure_is_from": "Alexandria"}, {"formula": "SrCu13", "space_group": "Fm-3c", "share_of_atoms": 0.154, "formation_energy_eV_per_atom": -0.031, "structure_is_by_analogy": true}, {"formula": "Sr3Pt2", "space_group": "R-3", "share_of_atoms": 0.055, "formation_energy_eV_per_atom": -0.808, "structure_is_from": "the Materials Project"}], "energy_above_that_mixture_meV_per_atom": 92}, "notes_on_the_results": {"notes": ["DFT reaches this structure both by itself and after a learned potential has taken the relaxation's first steps. No distortion of lower symmetry was looked for, except any that an order of spins or orbitals brings, so the crystal may be unstable against one.", "No lower state came from starting with parallel spins."]}, "run_times": {"relaxation_and_ground_state": ["The learned potential PET-MAD, first guess at the structure, which DFT may not use (7 atoms): 17 s on 4 vCPUs (AMD EPYC).", "Our DFT code, r²SCAN single point, 6 runs (7 atoms): from 7 s (49 k-points, spin-polarised) to 17 s (196 k-points, spin-polarised, light settings) on 4 vCPUs (AMD EPYC), summing to 70 s.", "Our DFT code, r²SCAN relaxation, 2 runs (7 atoms, 5 steps): 12 s (108 k-points) and 15 s (196 k-points) on 4 vCPUs (AMD EPYC).", "Our DFT code, r²SCAN single point with band energies (7 atoms, 256 k-points, bands at 150 k-points): 7 s on 16 vCPUs (AMD EPYC).", "Our DFT code, r²SCAN single point with density of states (7 atoms, 108 k-points, 864-point k-mesh for the density of states): 17 s on 4 vCPUs (AMD EPYC).", "Our DFT code, r²SCAN+SOC single point with density of states (7 atoms, 108 k-points, 864-point k-mesh for the density of states): 19 s on 16 vCPUs (AMD EPYC).", "Together these used 16 vCPU-minutes."]}}